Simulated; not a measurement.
{"formula": "Li4MgTeO6", "space_group": "C2", "property": "band gap", "method": {"name": "HSE06, without phonons or spin–orbit coupling, but for the values that name the coupling", "program": "dft", "known_error": "In our tests on crystals other than halides to which it gave 4 to 6 eV, HSE06 missed 14 measured band gaps by 0.4 eV on average, nearly always too narrow, and 28 edges of absorption by as much, either way."}, "notes": ["The change that spin–orbit coupling makes to the gap is from HSE06 made self-consistent with it.", "Coordinates of k are in the reciprocal axes of the conventional cell."], "values": {"band_gap_eV": 5.39, "gap_type": "indirect", "valence_top_at": "zone-boundary point k = (0, 1, 0)", "conduction_bottom_at": "Γ", "least_direct_gap_eV": 5.69, "least_direct_gap_at": "Γ", "band_gap_with_spin_orbit_eV": 5.39, "least_direct_gap_with_spin_orbit_eV": 5.69}, "structure": {"cell": {"a": 5.16, "b": 8.888, "c": 5.129, "beta": 110.13}, "sites": [["Li", "2a", 0, 0, 0], ["Li", "2a", 0, 0.3222, 0], ["Li", "2a", 0, 0.6575, 0], ["Li", "2b", 0, 0.16, 0.5], ["Mg", "2b", 0, 0.8276, 0.5], ["Te", "2b", 0, 0.4935, 0.5], ["O", "4c", 0.2242, 0.6504, 0.7333], ["O", "4c", 0.2312, 0.4902, 0.2751], ["O", "4c", 0.2381, 0.342, 0.7323]], "relaxed_in": "r²SCAN", "starting_structure": "a calculated one from the Open Quantum Materials Database"}, "ground_state": {"method": "r²SCAN", "program": "dft", "energy_above_hull_meV_per_atom": 0, "band_gap_eV": 4.27, "band_gap_with_spin_orbit_eV": 4.28, "magnetic_order": "none"}, "run_times": {"this_property": ["HSE06 single point with band energies (12 atoms, 60 k-points, bands at 5 k-points): 12 s on 16 vCPUs (Intel Xeon).", "HSE06 single point (12 atoms, 36 k-points): 9 s on 16 vCPUs (Intel Xeon).", "HSE06+SOC single point (12 atoms, 36 k-points): 90 s on 16 vCPUs (Intel Xeon).", "Together these used 30 vCPU-minutes."]}}